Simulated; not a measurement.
{"formula": "LiRuO4", "space_group": "Cmcm", "property": "Bader charges", "method": {"name": "r²SCAN, with Bader's analysis of the density", "program": "our DFT code", "known_error": "In our tests on over 100 crystals, our DFT code's and VASP's mean charges of an element differed by 0.01 e in the median, and by about 0.3 e at most, in perchlorates, where our DFT code's match a calculation with all the electrons."}, "notes": ["Sites are numbered by element in the order of the structure's list, and are given only where an element's atoms differ by 0.05 e or more.", "A Bader charge is not an oxidation state: in a salt it's usually smaller, and in an alloy it also counts how the atoms share the space.", "Our own script averages the atoms' charges, and gives any maximum of the density on a bond between two like atoms of a non-metal or metalloid to those atoms.", "Electrons between the atoms, as in an electride, count as an atom's unless the density has a maximum there.", "The remaining notes are on the crystal's structure and ground state.", "Without a U, r²SCAN can turn an insulating oxide or halide with moments into a metal.", "r²SCAN can give a metal moments that are too large, or that the real one lacks, and can choose the wrong order."], "caution": "The crystal's structure or ground state is in some doubt; see the notes after the results.", "values": {"mean_charges_e": {"Li": 0.92, "Ru": 2.29, "O": -0.8}, "charges_of_unlike_sites_e": {"O1": -0.75, "O2": -0.85}, "mean_basin_volumes_Å3": {"Li": 3.1, "Ru": 11.5, "O": 15.4}}, "structure": {"cell": {"a": 5.68, "b": 8.475, "c": 6.34}, "sites": [["Li", "4a", 0, 0, 0], ["Ru", "4c", 0, 0.3577, 0.25], ["O", "8f", 0, 0.2436, 0.0275], ["O", "8g", 0.2481, 0.4777, 0.25]], "relaxed_in": "r²SCAN", "starting_structure": "a calculated one from the Alexandria database"}, "ground_state": {"method": "r²SCAN", "program": "our DFT code", "energy_above_hull_meV_per_atom": 73, "magnetic_order": "ferromagnetic"}, "notes_on_the_results": {"notes": ["The remaining notes are on the crystal's structure and ground state.", "Learned potentials relaxed some other structures of this formula and put them higher, and DFT didn't calculate them, so one may still be lower.", "The ground state leaves out spin–orbit coupling, which is strong on Ru, and can change or remove the moments, and with them the order and any gap."]}, "run_times": {"this_property": ["Our DFT code, r²SCAN single point with Bader charges (12 atoms, 576 k-points, spin-polarised): 25 s on 16 vCPUs (Intel Xeon)."]}}